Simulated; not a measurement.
{"formula": "Ba3WO6", "space_group": "Fm-3m", "property": "surface energy and band edges", "of": {"face": "(3 1 1)", "termination": "half a plane of Ba, with O at 0.40 Å beneath it as cut"}, "method": {"name": "r²SCAN on a slab", "program": "dft"}, "notes": ["The cut leaves half of one plane on each side, and a face that ends in a whole plane can have very different values.", "The cut breaks 26.2 Ba–O (2.51 to 3.14 Å) and 3.1 W–O (1.92 Å) bonds per nm², for the two new faces together.", "The slab is bare and stoichiometric. A learned potential (PET-OMat) chose its cut and starting positions, from which r²SCAN relaxed it, with its middle held.", "The values leave out spin–orbit coupling.", "The remaining notes are on the crystal's structure and ground state.", "A real form can lie above another if it is made at high pressure or temperature. DFT can also misrank two forms, as r²SCAN puts rutile above anatase, and hcp Co above bcc.", "In a wide-gap oxide of Ti, V, Nb, Ta, Mo or W, the gap in r²SCAN is typically 0 to 15% below the measured edge of absorption, by our tests."], "caution": "Some of these results are doubtful; see the notes after them.", "structure": {"cell": {"a": 8.853}, "sites": [["Ba", "4a", 0, 0, 0], ["Ba", "8c", 0.25, 0.25, 0.25], ["W", "4b", 0.5, 0.5, 0.5], ["O", "24e", 0.2831, 0, 0]], "relaxed_in": "r²SCAN", "starting_structure": "a calculated one from the Materials Project", "slab": {"atoms": 120, "thickness_A": 16.0, "surface_cell": {"a": 10.84, "b": 12.52, "gamma": 73.2}}}, "values": {"surface_energy_J_per_m2": null, "ionisation_energy_eV": null, "electron_affinity_eV": null}, "ground_state": {"method": "r²SCAN", "program": "dft", "energy_above_hull_meV_per_atom": 106, "magnetic_order": "none"}, "notes_on_the_results": {"notes": ["More than 3.5 Å below the face, neighbouring atoms move 0.5 Å against each other as the slab relaxes, so it may no longer be a piece of this crystal. So its figures are unreliable, and none is given as a value.", "The remaining notes are on the crystal's structure and ground state.", "The crystal lies 106 meV per atom above another structure of this formula, one built by analogy with a form of Sr₃WO₆, in space group P1."], "on_the_method": {"known_error": "None applies, since it gives no value."}}, "run_times": {"this_property": ["The learned potential PET-OMat, screening and relaxations of candidate slabs, 3 runs (at most 128 atoms): from 3.5 min (1 face) to 14 min (7 faces) on 16 vCPUs (AMD EPYC), summing to 21 min.", "r²SCAN relaxation in a fixed cell, 4 runs (cell with vacuum): from 3.3 min (60 atoms, 4 k-points, 8 steps) to 43 min (120 atoms, 4 k-points, 18 steps) on 16 vCPUs (AMD EPYC), summing to 65 min.", "r²SCAN single point, 4 runs (cell with vacuum): from 40 s (60 atoms, 8 k-points) to 3.0 min (120 atoms, 4 k-points) on 16 vCPUs, summing to 5.9 min.", "r²SCAN single point, 3 runs (20 atoms): from 7 s (54 k-points) to 21 s (36 k-points) on 4 vCPUs, summing to 39 s.", "r²SCAN single point with band energies (120 atoms, 4 k-points, bands at 14 k-points, cell with vacuum): 8.4 min on 16 vCPUs (AMD EPYC).", "r²SCAN single point with band energies, 2 runs (10 atoms, bands at 1 k-point): 3 s (4×4×4 k-mesh) and 3 s (3×3×3 k-mesh) on 4 vCPUs (Intel Xeon).", "HSE06 single point with band energies (10 atoms, 3×3×3 k-mesh, bands at 2 k-points): 43 s on 16 vCPUs (Intel Xeon).", "Together these used 27 vCPU-hours.", "These runs were for 3 cuts of its faces together."]}}